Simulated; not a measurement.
{"defect": "a dangling bond on Si, backed by three Si", "passivant": "N in place of the Si", "place": "0.6 Å into the Si from interface 2, the lower (001) face of Si under Al₂O₃", "stack": "Al₂O₃ on Si(001)", "series": ["one dangling bond's passivants (at H126, a dangling bond on Si, backed by three Si) in a stack of Al₂O₃ on Si(001), by the passivant", "N in place of the Si on the dangling bonds in a stack of Al₂O₃ on Si(001)"], "model": "The clean cell has 255 atoms and is 10.9 × 10.9 Å in the plane. It repeats 17 Å of Si and 15 Å of amorphous Al₂O₃, with no vacuum. The cell is a periodic stack of 17 Å of Si(001), at its own r²SCAN lattice in the plane, and 15 Å of amorphous Al₂O₃, of about 3.2 g/cm³. The channel's two faces have 24 Si–O and 4 Si–H bonds, and 2 Si–Si between their own atoms. The film has just enough oxygen to close every shell. The learned potentials NEP89 and PET-MAD melted the film and cooled it over about 110 ps, with restraints that kept the faces' chosen bonds, the layers and a small dipole, and kept it from crystallising. It was chosen from several such quenches for a clean gap and a weak field in the channel, in r²SCAN. r²SCAN made and undid 12 defects in it, to let it settle, and relaxed its atoms and its period. A real interface has many local structures, and this is only one model. The disorder of so small a cell leaves a built-in field of about 0.7 V/nm in the film, in HSE06, which shifts its levels with depth.", "method": "Plane-wave PAW DFT in our DFT code, with waves that fade out about a cutoff of 510 eV and end at 561, the one k-point (¼, ¼, ¼) and 0.01 eV of Gaussian smearing. The meta-GGA r²SCAN and the screened hybrid HSE06 each relaxed all the atoms, at a fixed lattice. The learned potential PET-MAD, which knows no charge, relaxed 11 starts of the bare defect and 16 with the passivant, and proposed their forms. Rough neutral single points, and then the relaxed states' orbitals, suggested which charges could be stable with the Fermi level between about -1.6 and 2.0 eV on HSE06's scale below. No charge past ±4 was tried, nor past ±2 in a cell that differs from the clean one only by an O atom or an added H. r²SCAN relaxed the likeliest forms, and any that were built by rule, with the charge +1, 0 or −1 when bare and +1, 0, −1 or −2 with the passivant. HSE06 relaxed the lowest of them, and further starts. Each charge's lowest state was then solved again with a free spin and a search for lower electronic states. A charge counts only if it stays at the defect, and its periodic images are removed by this study's own solution of Komsa and Pasquarello's model for layered dielectrics. The single points are only of the charges that HSE06 holds. So small a cell can't show a shallow level. A layer's band edges are calculated apart, in the same functional on a k-mesh, and lined up by the potential at its inner atoms. They are the bulk material's, and lack a thin layer's confinement, though a monolayer's are those of the lone sheet. A crystal's have r²SCAN's shift from spin–orbit coupling, which nothing else has, and a glass's lie in the tails of its bands. No energy has vibrations or temperature.", "known_errors": "Against 10 measured activation energies of H₂'s reaction with dangling bonds and of the H's loss, with zero-point terms, HSE06 was 0.35 eV off on average (16% of their size). That missed our marks, but beat predicting no change between like cases. The others' mean misses were: HISS 0.36 eV (17%), r²SCAN 0.39 eV (18%). At the Si and Ge of a channel, its barriers counted from H₂ in the gas were on average 0.33 eV too low (21%), and its energies to free an H atom 0.48 eV too high (18%). Some of the measured barriers count from H₂ dissolved in the oxide, which could move that first error by 0.1 eV (6%) either way. Those are all in Si, SiGe, SiC or SiO₂, and no other material's, passivant's or step's energy was checked. r²SCAN's anharmonic X–H stretches were on average 2.6% from 12 measured ones, some of them on free surfaces. That failed our check, as it did no better between like cases than predicting no change. Against 10 measured levels of dangling bonds at Si and SiC under SiO₂, HSE06 was 0.58 eV off on average (28% of the gap). That failed our check, as it did no better between like cases than predicting no change. On Si its +1/0 levels were on average 0.31 eV too low (28%), and its 0/−1 levels 0.13 eV too high (12%). On SiC those of a C adatom over a second-layer C, which may not be the measured centre, were 2.01 eV too high (62%). Against 46 measured levels of main-group defects in bulk crystals, placed in the middle of such stacks' channels, HSE06 gave a value for 43, and was 0.13 eV off on average (7% of the gap). That missed our marks, but beat predicting no change between like cases. Against 24 measured levels of transition metals placed likewise, HSE06 was 0.18 eV off on average (13% of the gap). That passed our check. Against 9 measured levels in insulators, which are less surely assigned, HSE06 gave a value for 7, and was 0.54 eV off on average (8% of the insulator's calculated gap), mostly too low. That missed our marks, but beat predicting no change between like cases. Against 36 measured valence offsets at insulators, HSE06 was 0.73 eV off on average (36% of their size), mostly too low. That missed our marks, but beat predicting no change between like cases. HSE06's isotropic hyperfine couplings were a median of 22% from 9 measured ones. That missed our marks, but beat predicting no change between like cases. This stack's HSE06 barrier for holes from Si into amorphous Al₂O₃, as a mean over its interfaces, is 0.44 eV (14%) under the median of 4 laboratories' measurements, which span 0.8 eV. This stack's HSE06 barrier for electrons from the valence edge of Si into amorphous Al₂O₃, as a mean over its interfaces, is 0.74 eV (22%) under the median of 2 laboratories' measurements. A 4×4 k-mesh moved r²SCAN's formation energies of seven defects by up to 0.03 eV (about 1%) in a stack on Si that is 12 Å wide, and a Si vacancy's by 0.18 eV (about 5%) in one of 11 Å. The search for forms had one round unless the method says two, and it can miss a lower one, above all in a glass. After one round, a harder search put some charge over 0.1 eV lower in r²SCAN in 18 of 70 random defects, by 0.55 eV on average (19% of those formation energies) and up to 1.3. After two, a third round did so in 8 of 50 others, by 0.47 eV on average (23% of those formation energies) and up to 1.0. A state with fewer than two unpaired electrons had our DFT code's light search for lower electronic states, and its standard one lowered none of 180 such states. In 139 defects, VASP's r²SCAN levels on the same structures differed by 0.02 eV on average (0.8% of the first layer's HSE06 gap). In 73 cases drawn at random, a wider search from another seed found a passivated form over 0.1 eV lower in r²SCAN for 21, by up to 3.44 eV (74% of its binding energy). In 69 cases, VASP's r²SCAN binding energy on the same structures differed by 0.03 eV on average (0.5%).", "notes": ["With the passivant: None of the other charges that were tried gave HSE06 a deep level in that range. This cell can't show a shallow level."], "conventions": "Edges, levels and orbitals count from each functional's own valence edge of Si, where that layer comes nearest to the bare defect. A built-in field makes that edge vary with depth, which moves any energy that changes the charge. A binding energy is what it takes to remove the passivant, and a reaction energy is negative where passivation gives energy off. A solid element has its r²SCAN structure, a dense k-mesh, and no spin unless it's Cr, Mn, Fe, Co or Ni. An energy at an edge or at mid-gap has the Fermi level there in Si, and each defect in its lowest held charge. Atoms keep their numbers in the clean stack, added ones follow those, and z runs across the layers. Each near atom is at its periodic image nearest the defect, so a bond may cross the cell's edge. An IAO charge is an atom's charge in our DFT code's intrinsic atomic orbitals.", "band_edges_eV": {"HSE06": {"Si": {"valence": 0.0, "conduction": 1.13}, "amorphous Al₂O₃": {"valence": -3.43, "conduction": 2.01}}, "HISS": {"Si": {"valence": 0.0, "conduction": 1.41}, "amorphous Al₂O₃": {"valence": -3.88, "conduction": 2.63}}, "TASK": {"Si": {"valence": 0.0, "conduction": 1.0}, "amorphous Al₂O₃": {"valence": -3.11, "conduction": 3.01}}, "r²SCAN": {"Si": {"valence": 0.0, "conduction": 0.76}, "amorphous Al₂O₃": {"valence": -2.83, "conduction": 1.54}}, "G₀W₀ from HSE06, in the bulk crystal, on HSE06's scale, with no like correction to the defect's levels": {"known_error": "G₀W₀'s edges aren't shown to be better than the hybrids'. It has no vertex terms or vibrations, its gap of Si is 1.41 eV, or 26% over the 1.12 measured at room temperature, and a start from r²SCAN made seven crystals' gaps 6 to 15% narrower.", "Si": {"valence": -0.55, "conduction": 0.86}}}, "reaction_energy_at_mid-gap_eV": {"exchanging atoms with N₂ molecules and Si": {"HSE06": -0.91, "HISS": -0.87, "r²SCAN": -0.98}}, "effect on the gap of Si": {"bare, it has a deep level in the gap; with the passivant, it is neutral across the gap": ["HSE06", "HISS", "r²SCAN"]}, "lowest_held_charges_as_the_Fermi_level_rises_through_that_gap": {"bare": {"HSE06": ["+1", "0", "−1"], "HISS": ["+1", "0", "−1"], "TASK": ["0", "−1"], "r²SCAN": ["0", "−1"]}, "passivated": {"HSE06": ["0"], "HISS": ["0"], "r²SCAN": ["0"]}}, "charge_transition_levels_eV": {"bare": {"+1/0": {"HSE06": 0.02, "HISS": 0.13, "TASK": -0.4, "r²SCAN": -0.25}, "0/−1": {"HSE06": 0.76, "HISS": 1.11, "TASK": 0.39, "r²SCAN": 0.5}}, "passivated": "No deep level was found."}, "agreement_of_the_functionals": {"all_give_the_reaction_with_the_elements_one_sign": true, "all_give_one_effect_on_the_gap": true}, "bare_at_mid-gap_in_HSE06": [{"charge": "0", "net_spin_moment_mu_B": 1, "atoms": [{"atom": "Si8", "bonds_angstrom": {"Si16": 2.33, "Si15": 2.331, "Si5": 2.393}, "bond_angles_degrees": [107.6, 109.2, 111.8], "iao_charge": -0.06, "iao_charge_in_the_clean_stack": 0.07}], "largest_move_of_a_host_atom_angstrom": {"within 5 Å": 0.07, "beyond": 0.01}, "hirshfeld_spins": {"Si8": 0.58}, "hyperfine_couplings_MHz": [{"atom": "Si8", "isotope": "Si-29", "isotropic": -276.8, "principal_values": [-412.9, -209.4, -208.2]}, {"atom": "Si23", "isotope": "Si-29", "isotropic": -39.3, "principal_values": [-46.4, -36.4, -35.0]}, {"atom": "Si22", "isotope": "Si-29", "isotropic": -29.9, "principal_values": [-35.8, -27.5, -26.3]}, {"atom": "Si5", "isotope": "Si-29", "isotropic": -10.9, "principal_values": [-19.5, -7.1, -6.2]}], "localised_orbitals": [{"eV": -0.3, "spin": "up", "filling": 1.0, "share_on_the_near_atoms": 0.58, "largest_shares": {"Si8": 0.27, "Si15": 0.05, "Si23": 0.04, "Si16": 0.04}}, {"eV": 1.17, "spin": "down", "filling": 0.0, "share_on_the_near_atoms": 0.7, "largest_shares": {"Si8": 0.39}}], "included_correction_for_periodic_images_eV": 0.0}], "passivated_in_HSE06": [{"charge": "0", "net_spin_moment_mu_B": 0, "atoms": [{"atom": "N256", "bonds_angstrom": {"Si16": 1.812, "Si15": 1.838, "Si5": 1.85}, "bond_angles_degrees": [113.3, 116.4, 121.5], "iao_charge": -0.99}], "new_bonds_angstrom": {"Si5–N256": 1.85, "Si15–N256": 1.84, "Si16–N256": 1.81}, "largest_move_of_a_host_atom_angstrom": {"within 5 Å": 0.49, "beyond": 0.21}, "included_correction_for_periodic_images_eV": 0.0, "near_atoms_angstrom": {"N256": [0.0, 0.0, 0.0], "Si16": [1.54, 0.68, 0.67], "Si15": [-0.7, -1.58, 0.62], "Si5": [-1.29, 1.23, -0.5], "O123": [-1.55, 1.29, -2.1], "Si23": [-2.07, -0.66, 2.29], "Si22": [0.63, 2.13, 2.26], "Si13": [-0.65, 3.25, 0.69], "Si12": [-3.23, 0.71, 0.85], "Si31": [-0.72, 0.74, 3.58], "Si7": [-2.37, -2.86, -0.67], "Si24": [0.61, -3.21, 1.9], "Si19": [3.21, -0.61, 1.9], "Si1": [2.98, 2.29, -0.53], "O118": [-3.57, -1.81, -1.09], "O117": [2.16, 3.62, -1.21], "Si32": [1.97, -1.97, 3.39]}}], "charges_tried_and_not_held_with_the_passivant": {"HSE06": {"+1": "a hole lay in the stack's own filled states, wholly or in part"}, "r²SCAN": {"+1": "a hole lay in the stack's own filled states, wholly or in part", "−1": "an electron lay in the stack's own empty states, wholly or in part", "−2": "an electron lay in the stack's own empty states, wholly or in part"}}, "run_times": ["r²SCAN relaxation in our DFT code, 17 runs (254 to 255 atoms): 63 to 406 s each on 16 vCPUs (AMD EPYC, AMD EPYC 9R45, Intel Xeon).", "search of the defect's forms with the learned potential PET-MAD, 2 runs (254 atoms): 336 to 397 s each on 16 vCPUs (AMD EPYC).", "r²SCAN single point with a search for lower states in our DFT code, 5 runs (254 to 255 atoms): 94 to 276 s each on 16 vCPUs (AMD EPYC, Intel Xeon).", "r²SCAN rough single points on the proposed forms in our DFT code, 3 runs (254 atoms): 65 to 253 s each on 16 vCPUs (Intel Xeon).", "HSE06 relaxation in our DFT code, 3 runs (254 to 255 atoms): 262 to 800 s each on 16 vCPUs (AMD EPYC).", "HSE06 single point with a search for lower states in our DFT code, 2 runs (254 to 255 atoms): 433 to 1,035 s each on 32 vCPUs (AMD EPYC).", "HSE06 relaxation in our DFT code, 3 runs (254 atoms): 16 to 19 s each on one H200.", "HSE06 single point with a search for lower states in our DFT code, 3 runs (254 atoms): 31 to 41 s each on one H200.", "HISS single point with a search for lower states in our DFT code, 3 runs (254 atoms): 46 to 63 s each on one H200.", "HISS single point with a search for lower states in our DFT code, 2 runs (254 to 255 atoms): 512 to 932 s each on 32 vCPUs (AMD EPYC, Intel Xeon).", "TASK single point with a search for lower states in our DFT code, 4 runs (254 to 255 atoms): 87 to 277 s each on 16 vCPUs (AMD EPYC, Intel Xeon)."]}